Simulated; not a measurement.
{"material": "amorphous SiO₂/largely crystalline HfO₂ with an oxide layer of 75% Ta and 25% Mg", "family": "dipole layers between amorphous silica and largely crystalline hafnia", "design": {"dopant": "Mg", "codopant": "Ta", "share": 75}, "added_cations_1e14_per_cm2": {"Mg": 1.81, "Ta": 5.44}, "method": "Learned potentials made this structure. NEP89 quenched the two films, and PET-MAD relaxed them, and then, with every mass set to 25 u, melted the middle of the stack at 5000 K, held it at 3200 K for 4.5 ps, cooled it to 1400 K in 9 ps and then to 100 K, and relaxed it. r²SCAN at 500 eV (PAW, Γ point, dipole correction) then relaxed it for up to 12 steps, towards 0.12 eV/Å. Atoms tagged 0 stayed where the potentials put them, and those tagged 2 moved as one body. The undoped stacks' and crystalline oxides' values were calculated beforehand in the DFT code, with the same PAW files. A threshold shift is the vacuum step of a blank, which is the same stack with a layer of HfO₂, less this stack's.", "check_against_measurements": "This method missed its check: for six elements, differences between mean shifts were 0.32 V off, where 0.25 was allowed and predicting no change gives 0.44. That supports a large change's direction, and not its size. The other quantities are unchecked.", "limits": "There is no silicon channel, gate metal or fixed charge, and the layer was put at the interface by hand. The potentials have no explicit long-range electrostatics. PET-MAD's energies favour large dipoles more than r²SCAN's do, so it probably exaggerates differences between layers. The slab's free faces can set its gap. The melt's height is fixed by an assumed volume for each oxide, which the added thickness mostly repeats.", "note": "This is one small glass. Its step scatters from glass to glass by 0.6 to 1.2 V, depending on the layer, so only the mean of many is a prediction. A state's shares are as the DFT code divides it among the atoms, and another division would give other shares.", "zero_of_the_shifts": "The blank only adds HfO₂ to HfO₂, which should shift nothing, yet its vacuum step lies 0.26 ± 0.05 V from that of the stack with no layer, for an unknown cause. So the zero of these shifts is unsure by about that much, and those from the blank were mostly more negative than the measured ones. This layer's mean shift is negative from the blank and positive from the stack with no layer, so the calculation doesn't show which way it moves a threshold.", "threshold_shift_of_all_cells_V": {"mean": -0.148, "standard_error": 0.067, "cells": 127, "mean_from_the_stack_with_no_layer": 0.116}, "r2SCAN": {"vacuum_step_hafnia_less_silica_eV": -1.961, "slab_gap_eV": 4.476, "highest_filled_state_shares": {"O": 0.94, "Si": 0.01, "Hf": 0.01, "Ta": 0.04, "Mg": 0.01}, "lowest_empty_state_shares": {"O": 0.35, "Si": 0.0, "Hf": 0.18, "Ta": 0.47, "Mg": 0.0}, "threshold_shift_V": 0.017, "largest_force_left_eV_per_angstrom": 0.065, "dopants": {"Mg": {"effective_coordination_number": 4.28, "oxygen_bond_angstrom": 1.989, "share_of_its_oxygens_on_Si": 0.12, "share_of_its_oxygens_on_Hf": 0.62}, "Ta": {"effective_coordination_number": 4.99, "oxygen_bond_angstrom": 1.929, "share_of_its_oxygens_on_Si": 0.34, "share_of_its_oxygens_on_Hf": 0.48}}, "Si_O_Si_bridges": 43, "oxygens_on_one_Si": 10, "O_O_bonds": 0}, "structure_from_the_learned_potentials": {"cell_angstrom": [10.5, 10.5, 29.0], "elements": "O O O O O Si Si O Si Si Si Si O O O O O O Si O O O Si O Si Si O Si Si O O O O O O Si O O O O Si O O O O Si Si Si O O O Si Si Si O O O O O O O Si O O O Si O O Si Si O O Hf Hf O Hf Hf O Hf O O O O O Hf O O O O Hf O O Hf Hf Hf Hf Hf O Hf O O Hf Hf O O O O O O O O Hf O O Hf O Hf O O O O O Hf O O Hf O O O O O Hf O O O O Hf O Hf O O O Hf O Ta Mg Ta Ta O O O O O O O O O Ta Mg O O O O Ta O Ta O O O", "tags": "1110001010101101001111000100110001011100111010110101001111011100011100002121211222111211111221211111222121112222222222212111111221222111211212221111111111111111111111111", "positions_angstrom": [[7.511, 0.417, 9.964], [1.448, 7.856, 9.68], [10.145, 8.743, 12.57], [3.056, 2.138, 5.135], [9.836, 2.84, 7.427], [6.588, 8.017, 8.384], [9.332, 8.049, 11.289], [6.633, 6.939, 7.18], [2.944, 8.253, 9.233], [5.746, 5.693, 6.692], [6.248, 3.532, 11.151], [9.728, 3.36, 5.873], [9.42, 9.275, 10.232], [4.284, 1.49, 13.635], [7.892, 8.933, 8.23], [0.384, 0.753, 11.794], [4.562, 0.267, 6.302], [6.863, 2.815, 7.368], [6.708, 6.565, 11.192], [2.727, 1.882, 11.353], [7.298, 2.393, 11.655], [6.48, 7.207, 9.739], [1.737, 2.535, 5.968], [1.404, 1.349, 7.044], [3.181, 6.99, 6.548], [0.804, 6.364, 9.803], [0.522, 5.616, 8.377], [4.098, 9.515, 7.169], [0.246, 10.29, 13.061], [2.816, 7.324, 12.616], [2.936, 9.624, 8.32], [5.341, 8.984, 8.058], [10.031, 4.957, 5.998], [0.624, 3.412, 11.81], [1.696, 6.51, 6.146], [1.111, 2.023, 11.092], [3.917, 8.384, 10.518], [5.338, 6.7, 12.012], [3.284, 7.019, 8.182], [5.412, 4.876, 8.053], [4.188, 1.897, 12.068], [0.643, 1.85, 9.523], [6.984, 4.969, 11.116], [1.871, 3.975, 6.737], [4.876, 3.403, 12.015], [6.883, 3.196, 5.773], [1.303, 4.855, 12.274], [2.35, 3.992, 14.967], [3.531, 8.483, 6.046], [2.425, 4.502, 13.407], [0.426, 2.668, 5.012], [4.191, 7.854, 12.048], [5.512, 3.273, 8.168], [0.095, 1.511, 8.0], [9.91, 6.717, 10.564], [0.09, 7.707, 15.184], [1.713, 5.442, 10.79], [7.887, 7.508, 11.832], [6.562, 4.777, 5.643], [5.197, 0.861, 11.278], [7.21, 10.425, 12.69], [8.6, 10.075, 9.088], [9.449, 0.382, 7.902], [4.343, 6.039, 5.968], [8.344, 2.953, 5.165], [6.831, 0.85, 11.385], [5.73, 2.994, 9.703], [4.897, 8.964, 13.036], [0.892, 5.282, 6.838], [4.426, 1.811, 5.926], [4.299, 2.592, 7.349], [5.72, 2.302, 5.078], [7.34, 1.698, 23.557], [0.373, 2.874, 19.897], [2.087, 0.554, 23.977], [0.631, 7.992, 19.712], [3.839, 1.704, 23.557], [5.605, 9.26, 20.431], [7.209, 7.329, 16.496], [2.084, 5.808, 23.985], [0.336, 2.958, 21.978], [9.087, 8.247, 23.926], [9.052, 4.136, 20.327], [9.429, 3.241, 15.915], [3.699, 2.698, 19.867], [5.591, 0.554, 23.98], [1.428, 2.656, 14.896], [3.587, 10.187, 16.705], [0.161, 9.719, 18.613], [7.473, 2.772, 19.801], [9.305, 1.646, 19.565], [0.334, 5.483, 22.17], [3.834, 6.958, 23.555], [2.181, 0.093, 18.344], [9.087, 9.615, 22.448], [5.53, 5.274, 18.426], [7.204, 8.113, 19.895], [5.617, 3.664, 20.164], [9.15, 5.546, 18.667], [0.416, 6.626, 18.079], [9.084, 5.806, 23.988], [0.336, 1.7, 23.558], [5.588, 9.619, 22.452], [4.102, 0.89, 18.98], [5.586, 5.81, 23.984], [9.1, 0.699, 16.836], [3.78, 4.056, 18.391], [2.111, 4.088, 20.297], [7.339, 0.232, 22.16], [5.586, 2.996, 23.932], [9.088, 2.992, 23.94], [2.086, 9.621, 22.448], [2.083, 8.249, 23.92], [0.336, 8.209, 21.968], [7.337, 6.955, 23.557], [0.336, 0.236, 22.162], [9.086, 4.365, 22.465], [7.346, 2.955, 21.979], [5.583, 8.25, 23.926], [2.191, 9.387, 20.348], [3.837, 8.21, 21.968], [1.891, 1.598, 19.796], [2.117, 5.328, 18.398], [2.216, 6.696, 19.959], [3.878, 3.65, 15.35], [5.532, 0.223, 17.646], [1.139, 1.319, 17.184], [7.341, 8.204, 21.97], [3.836, 5.482, 22.172], [5.356, 6.584, 20.004], [3.84, 0.236, 22.164], [5.587, 4.37, 22.462], [2.088, 2.995, 23.932], [0.318, 4.176, 18.406], [8.711, 9.513, 20.299], [6.045, 0.309, 15.44], [0.335, 6.957, 23.554], [8.754, 5.921, 16.569], [3.905, 8.019, 19.796], [9.085, 0.549, 23.978], [9.279, 7.021, 20.0], [7.339, 5.482, 22.171], [2.084, 4.368, 22.461], [3.838, 2.958, 21.975], [10.447, 1.758, 15.729], [7.705, 4.186, 16.156], [1.297, 7.742, 13.831], [5.207, 2.328, 15.156], [1.616, 9.654, 13.624], [5.422, 8.234, 15.67], [6.121, 5.656, 16.511], [7.453, 4.049, 18.259], [7.704, 8.344, 14.754], [2.399, 8.534, 18.128], [5.351, 2.126, 17.025], [0.488, 6.037, 13.073], [7.014, 0.995, 18.893], [8.878, 10.491, 18.512], [0.13, 6.065, 16.091], [2.677, 7.626, 15.233], [7.293, 6.607, 18.518], [7.62, 9.076, 17.9], [1.777, 4.997, 16.145], [6.358, 9.456, 14.141], [6.679, 3.26, 14.772], [3.718, 8.227, 16.633], [5.061, 8.702, 18.17], [9.99, 0.589, 14.239], [3.814, 6.51, 17.776]]}, "structure_after_r2SCAN": {"cell_angstrom": [10.5, 10.5, 29.0], "elements": "O O O O O Si Si O Si Si Si Si O O O O O O Si O O O Si O Si Si O Si Si O O O O O O Si O O O O Si O O O O Si Si Si O O O Si Si Si O O O O O O O Si O O O Si O O Si Si O O Hf Hf O Hf Hf O Hf O O O O O Hf O O O O Hf O O Hf Hf Hf Hf Hf O Hf O O Hf Hf O O O O O O O O Hf O O Hf O Hf O O O O O Hf O O Hf O O O O O Hf O O O O Hf O Hf O O O Hf O Ta Mg Ta Ta O O O O O O O O O Ta Mg O O O O Ta O Ta O O O", "tags": "1110001010101101001111000100110001011100111010110101001111011100011100002121211222111211111221211111222121112222222222212111111221222111211212221111111111111111111111111", "positions_angstrom": [[7.485, 0.417, 9.933], [1.407, 7.825, 9.677], [10.078, 8.615, 12.5], [3.056, 2.138, 5.135], [9.836, 2.84, 7.427], [6.588, 8.017, 8.384], [9.225, 7.983, 11.229], [6.633, 6.939, 7.18], [2.893, 8.244, 9.208], [5.746, 5.693, 6.692], [6.179, 3.454, 11.174], [9.728, 3.36, 5.873], [9.355, 9.249, 10.233], [4.07, 1.262, 13.513], [7.892, 8.933, 8.23], [0.397, 0.616, 11.755], [4.562, 0.267, 6.302], [6.863, 2.815, 7.368], [6.611, 6.499, 11.166], [2.66, 1.835, 11.243], [7.215, 2.306, 11.689], [6.451, 7.174, 9.721], [1.737, 2.535, 5.968], [1.404, 1.349, 7.044], [3.181, 6.99, 6.548], [0.75, 6.34, 9.801], [0.522, 5.616, 8.377], [4.098, 9.515, 7.169], [0.166, 10.141, 12.993], [2.641, 7.238, 12.486], [2.936, 9.624, 8.32], [5.341, 8.984, 8.058], [10.031, 4.957, 5.998], [0.487, 3.294, 11.767], [1.696, 6.51, 6.146], [1.044, 1.931, 11.069], [3.864, 8.364, 10.485], [5.217, 6.622, 11.952], [3.284, 7.019, 8.182], [5.412, 4.876, 8.053], [4.099, 1.779, 11.978], [0.587, 1.805, 9.518], [6.902, 4.903, 11.163], [1.871, 3.975, 6.737], [4.792, 3.28, 12.009], [6.883, 3.196, 5.773], [1.155, 4.729, 12.235], [2.108, 3.736, 14.867], [3.531, 8.483, 6.046], [2.273, 4.339, 13.355], [0.426, 2.668, 5.012], [4.048, 7.759, 11.984], [5.512, 3.273, 8.168], [0.095, 1.511, 8.0], [9.82, 6.674, 10.498], [-0.049, 7.591, 15.138], [1.59, 5.361, 10.786], [7.8, 7.432, 11.811], [6.562, 4.777, 5.643], [5.132, 0.782, 11.18], [7.09, 10.267, 12.608], [8.588, 10.084, 9.074], [9.449, 0.382, 7.902], [4.343, 6.039, 5.968], [8.344, 2.953, 5.165], [6.759, 0.771, 11.35], [5.703, 2.968, 9.701], [4.725, 8.868, 12.974], [0.892, 5.282, 6.838], [4.426, 1.811, 5.926], [4.299, 2.592, 7.349], [5.72, 2.302, 5.078], [7.053, 1.256, 23.36], [0.095, 2.477, 19.704], [1.8, 0.112, 23.779], [0.33, 7.61, 19.522], [3.553, 1.262, 23.359], [5.326, 8.855, 20.238], [6.942, 7.009, 16.334], [1.798, 5.366, 23.787], [0.05, 2.515, 21.781], [8.8, 7.805, 23.728], [8.765, 3.729, 20.129], [9.144, 2.93, 15.824], [3.416, 2.305, 19.671], [5.305, 0.112, 23.782], [1.16, 2.424, 14.733], [3.354, 9.814, 16.538], [-0.09, 9.335, 18.403], [7.197, 2.387, 19.593], [9.031, 1.248, 19.386], [0.048, 5.041, 21.972], [3.548, 6.516, 23.357], [1.91, -0.29, 18.157], [8.801, 9.173, 22.25], [5.245, 4.882, 18.224], [6.926, 7.716, 19.698], [5.337, 3.255, 19.964], [8.872, 5.156, 18.465], [0.128, 6.269, 17.906], [8.798, 5.364, 23.79], [0.05, 1.258, 23.36], [5.302, 9.177, 22.254], [3.83, 0.48, 18.836], [5.3, 5.368, 23.786], [8.881, 0.347, 16.665], [3.478, 3.679, 18.213], [1.824, 3.68, 20.114], [7.053, -0.21, 21.962], [5.3, 2.554, 23.734], [8.801, 2.55, 23.742], [1.8, 9.179, 22.251], [1.797, 7.807, 23.723], [0.05, 7.767, 21.77], [7.051, 6.513, 23.359], [0.05, -0.206, 21.964], [8.8, 3.923, 22.267], [7.06, 2.513, 21.781], [5.297, 7.808, 23.729], [1.903, 8.977, 20.155], [3.551, 7.768, 21.771], [1.607, 1.201, 19.6], [1.824, 4.947, 18.22], [1.918, 6.312, 19.771], [3.61, 3.358, 15.309], [5.254, -0.14, 17.5], [0.914, 0.996, 17.012], [7.055, 7.762, 21.772], [3.549, 5.04, 21.974], [5.071, 6.166, 19.818], [3.554, -0.206, 21.966], [5.3, 3.928, 22.264], [1.802, 2.553, 23.734], [0.038, 3.799, 18.231], [8.472, 9.09, 20.103], [5.856, 0.052, 15.343], [0.049, 6.515, 23.356], [8.506, 5.616, 16.364], [3.626, 7.602, 19.609], [8.799, 0.107, 23.78], [8.988, 6.597, 19.819], [7.052, 5.04, 21.973], [1.798, 3.926, 22.263], [3.552, 2.516, 21.777], [10.2, 1.494, 15.6], [7.445, 3.902, 15.968], [1.137, 7.582, 13.767], [4.94, 2.039, 15.076], [1.482, 9.511, 13.673], [5.224, 7.97, 15.501], [5.852, 5.324, 16.324], [7.184, 3.669, 18.054], [7.524, 8.061, 14.637], [2.168, 8.159, 17.936], [5.064, 1.788, 16.945], [0.31, 5.87, 13.057], [6.762, 0.596, 18.706], [8.625, 10.112, 18.322], [-0.123, 5.868, 15.905], [2.509, 7.19, 15.085], [7.008, 6.218, 18.332], [7.391, 8.687, 17.715], [1.486, 4.713, 16.033], [6.235, 9.244, 14.033], [6.4, 2.956, 14.649], [3.526, 7.852, 16.481], [4.853, 8.291, 17.998], [9.75, 0.391, 14.078], [3.558, 6.139, 17.617]]}, "run_times": ["melt and quench of 2 cells with the learned potential PET-MAD, 64 runs (169 atoms): 2,224 to 4,476 s each on 4 vCPUs (AMD EPYC, Intel Xeon).", "r²SCAN relaxation, 128 runs (169 atoms): 119 to 1,225 s each on 16 vCPUs (AMD EPYC, Intel Xeon).", "HSE06 single point, 4 runs (169 atoms): 440 to 830 s each on 16 vCPUs (AMD EPYC, Intel Xeon)."]}